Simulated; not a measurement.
{"formula": "Pb3(PO4)2", "space_group": "C2/c", "property": "Bader charges", "method": {"name": "r²SCAN, with Bader's analysis of the density", "program": "our DFT code", "known_error": "In our tests on over 100 crystals, our DFT code's and VASP's mean charges of an element differed by 0.01 e in the median, and by about 0.3 e at most, in perchlorates, where our DFT code's match a calculation with all the electrons."}, "notes": ["Sites are numbered by element in the order of the structure's list, and are given only where an element's atoms differ by 0.05 e or more.", "A Bader charge is not an oxidation state: in a salt it's usually smaller, and in an alloy it also counts how the atoms share the space.", "Our own script averages the atoms' charges, and gives any maximum of the density on a bond between two like atoms of a non-metal or metalloid to those atoms.", "The values leave out spin–orbit coupling.", "The remaining notes are on the crystal's structure and ground state.", "The gap in r²SCAN is typically 20 to 30% too narrow, by our tests.", "With spin–orbit coupling a gap in r²SCAN is usually too narrow, so it needn't be nearer the real one than the gap without."], "structure": {"cell": {"a": 11.008, "b": 8.802, "c": 8.897, "beta": 113.11}, "sites": [["Pb", "4e", 0, 0.0869, 0.25], ["Pb", "8f", 0.1474, 0.4538, 0.9389], ["P", "8f", 0.2133, 0.2017, 0.6994], ["O", "8f", 0.134, 0.3022, 0.2374], ["O", "8f", 0.1589, 0.0817, 0.5612], ["O", "8f", 0.1579, 0.3609, 0.6429], ["O", "8f", 0.1734, 0.157, 0.8429]], "relaxed_in": "r²SCAN", "starting_structure": "a measured one from the Crystallography Open Database"}, "values": {"mean_charges_e": {"Pb": 1.5, "P": 3.85, "O": -1.53}, "charges_of_unlike_sites_e": {"Pb1": 1.55, "Pb2": 1.48}, "mean_basin_volumes_Å3": {"Pb": 22.2, "P": 2.9, "O": 15.7}}, "ground_state": {"method": "r²SCAN", "program": "our DFT code", "energy_above_hull_meV_per_atom": 0, "magnetic_order": "none"}, "run_times": {"this_property": ["Our DFT code, r²SCAN single point with Bader charges (26 atoms, 147 k-points): 22 s on 16 vCPUs (AMD EPYC)."]}}